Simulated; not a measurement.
{"formula": "Nb2PdS5", "space_group": "C2/m", "property": "electron–phonon coupling and superconductivity", "method": {"name": "An attempt at harmonic phonons and their coupling to the electrons by linear response in r²SCAN, without spin–orbit coupling, and then at the isotropic Eliashberg equations, with an assumed μ* of 0.13, the conventional value (arXiv:cond-mat/9604124), which we take at the phonons' root mean square energy", "program": "dft"}, "notes": ["The DFT code relaxed the crystal again in r²SCAN, where its volume is the same. Linear response gave its harmonic phonons and their coupling to the electrons, on a mesh that stands for a supercell 16 Å wide. The electrons' smearing of 0.4 eV, with which the phonons were calculated, can hide a weak charge-density wave. For the sums over the Fermi surface, the phonons and their coupling were interpolated onto a much denser mesh."], "caution": "Some of these results are doubtful; see the notes after them.", "values": {"electron_phonon_coupling_lambda": null, "superconducting_temperature_K": null}, "structure": {"cell": {"a": 12.42, "b": 3.306, "c": 15.803, "beta": 108.31}, "sites": [["Pd", "2a", 0, 0, 0], ["Pd", "2c", 0, 0, 0.5], ["Nb", "4i", 0.1436, 0, 0.3751], ["Nb", "4i", 0.4317, 0, 0.8182], ["S", "4i", 0.0816, 0, 0.8853], ["S", "4i", 0.1696, 0, 0.1184], ["S", "4i", 0.2565, 0, 0.6902], ["S", "4i", 0.3548, 0, 0.4974], ["S", "4i", 0.4914, 0, 0.3076]], "relaxed_in": "r²SCAN", "starting_structure": "a calculated one from the Materials Project"}, "measured": ["The measured superconducting critical temperature is 6 K, by heat capacity, on a polycrystal (Goyal et al., arXiv:1412.4890, 2014)."], "ground_state": {"method": "r²SCAN", "program": "dft", "energy_above_hull_meV_per_atom": 2, "magnetic_order": "none"}, "notes_on_the_results": {"notes": ["No value is given. It is a semimetal or a poor metal, with a plasma energy of 1.0 eV in r²SCAN, whose few carriers depend too much on the functional and the mesh.", "The run's numbers follow all the same. They may be far off.", "Coupling: λ = 0.70, with 0.37 states per eV per atom at r²SCAN's Fermi level. The density of states is averaged over much less than 0.1 eV, and a mean over that range differs from it. The phonons that couple have a logarithmic mean of 21.0 meV and a root mean square of 28.2 meV, so λ⟨ω²⟩ = 555 meV². That product goes inversely as the mass of the atoms that move, so it weighs light atoms most, and compares the strength of scattering only between crystals of like masses. The highest phonon is 49.9 meV.", "Phonons under 21.4 meV give half of λ. By wavevector, the 20% of the zone that couples most strongly gives half. The three lowest of the 48 branches give 9%. By the atoms that move, Pd gives 0.08, Nb gives 0.25 and S gives 0.36.", "Transition: the isotropic Eliashberg equations give 5.7 K with an assumed repulsion of μ* = 0.13 at the phonons' root mean square energy, 7.8 K with 0.10 and 3.9 K with 0.16. McMillan's formula gives 6.4 K, and Allen and Dynes's 6.6 K.", "The anisotropic equations, which let the gap vary over the Fermi surface as it can in a clean crystal, and follow the density of states away from the Fermi level, give 8.3 K. At a quarter of that temperature, the middle 90% of the states at the Fermi level have gaps of 1.02 to 1.50 meV, a spread of 37% of their mean.", "The coupling makes the electrons 1 + λ = 1.70 times as heavy, and with that their heat capacity over the temperature is γ = 11.88 mJ/(mol K²) per formula unit. The bands alone give a plasma energy of E = 1.0 eV and a Fermi speed of v = 0.14 × 10⁶ m/s, in the mean over directions. Without defects, the London penetration depth is then ħc√(1 + λ)/E = 266 nm. Mitrović's fit gives a superconducting gap of Δ = 0.879 meV for the isotropic transition, and so a coherence length of ħv/(πΔ(1 + λ)) = 19.1 nm.", "With an eighth of the points on the mesh for the Fermi surface, λ comes out within 1%, and the transition within 0.1 K. The density of states on the mesh for the Fermi surface is 7% above the converged one, so λ is probably about as much too high. The figure that is given for the states at the Fermi level is the converged one, and not the mesh's. The phonons' own mesh wasn't refined. At q = (0, 0, 0.5), q = (0.5, 0.5, 0) and q = (1, 0, −0.5) in the reciprocal axes of the cell that is given, where a distortion would double the primitive cell, the phonons are merely interpolated, so an instability there could be missed.", "The Fermi level lies on a narrow peak, where the density of states is 51% above its mean over about 0.2 eV either way. The smeared phonons don't feel that peak, and scattering would wash it out, so λ may be too high."], "on_the_method": {"known_error": "In our tests on 39 superconductors it gave 0.3 to 5.5 times the measured transition temperature, and typically 1.3 times, on 20 its λ was typically 1.5 times the value inferred from experiment, and a few metals that hardly superconduct, or don't, got transitions of up to 12 K. Those runs had passed the checks that this one failed."}}, "run_times": {"this_property": ["r²SCAN single point (16 atoms, 40 k-points): 16 s on 4 vCPUs (Intel Xeon).", "r²SCAN single point (16 atoms, 375 k-points): 19 s on 16 vCPUs (Intel Xeon).", "r²SCAN relaxation (16 atoms, 144 k-points, 4 steps): 12 s on 16 vCPUs (AMD EPYC).", "r²SCAN DFPT electron–phonon coupling with its ground state, Boltzmann resistivity and Eliashberg equations (16 atoms, 96 k-points, 12-point q-mesh, 2,592-point fine k- and q-mesh): 77 min on 60 vCPUs (Intel Xeon).", "Together these used 77 vCPU-hours."]}}